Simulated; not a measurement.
{"formula": "TiSe2", "space_group": "P-3m1", "property": "relaxed structure and ground state", "method": {"name": "PBE+D3", "program": "dft", "in_general": "The crystal is relaxed with density functional theory in a plane-wave PAW code, using PBE+D3, with spin. That is PBE, a GGA functional, with the D3(BJ) correction for dispersion forces. DFT starts from a learned potential's guess (PET-MAD or PET-OMat) where that lies near the starting structure, and from the starting structure too where the guess goes far. A few collinear magnetic orders are tried wherever a moment survives, and the relaxation keeps the starting symmetry unless such an order lowers it. All this is at 0 K, for perfectly ordered crystals, without zero-point energy, spin–orbit coupling or a Hubbard U."}, "values": {"volume_Å3_per_atom": 20.54, "density_g_per_cm3": 5.55, "formation_energy_eV_per_atom": -1.119, "band_gap_eV": 0.0, "magnetic_order": "none"}, "structure": {"cell": {"a": 3.481, "c": 5.87}, "sites": [["Ti", "1a", 0, 0, 0], ["Se", "2d", "1/3", "2/3", 0.2647]], "relaxed_in": "PBE+D3", "starting_structure": "a measured one from the Crystallography Open Database", "before_relaxation": {"space_group": "P-3m1", "cell": {"a": 3.548, "c": 5.998}, "sites": [["Ti", "1a", 0, 0, 0], ["Se", "2d", "1/3", "2/3", 0.25]]}}, "measured": ["Measured at an unlisted temperature: a = 3.548 Å and c = 5.998 Å (Angewandte Chemie (German Edition) 60, 68, 1948; COD 1537860). The relaxed volume is 5.8% smaller. In the measured cell, the relaxed fractional coordinates put every atom within 0.09 Å of its measured place."], "notes_on_the_results": {"notes": ["Relaxed TiSe₂: space group P-3m1, 3 atoms in the primitive cell, 20.54 Å³ per atom, 5.55 g/cm³", "Neighbours: Ti has 6 Se at 2.54 Å [TiSe₆ octahedron, angles 86 to 94°]. Se has 3 Ti at 2.54 Å. The shortest Ti–Ti distance is 3.48 Å.", "The strongest bonds, judged by their lengths, form layers, and the shortest contact between those is Se–Se at 3.42 Å.", "Formation energy: −1.119 eV per atom, from ω-Ti (space group P6/mmm; PBE+D3 puts this form 15 meV per atom lower than hcp Ti) and trigonal Se (space group P3_121).", "Magnetism: no moments. No lower state came from starting with parallel spins.", "Band gap (PBE+D3): none, so it is a metal. The density of states at the Fermi level, averaged over about 0.1 eV, is 0.33 per eV per atom."]}, "run_times": {"this_calculation": ["PBE+D3 single point, 4 runs (3 atoms): from 2 s (196 k-points, spin-polarised) to 8 s (600 k-points, spin-polarised, light settings) on 4 vCPUs (AMD EPYC), summing to 15 s.", "PBE+D3 relaxation, 2 runs (3 atoms): 11 s (756 k-points, 5 steps) and 15 s (648 k-points, 7 steps) on 4 vCPUs (AMD EPYC).", "PBE+D3 relaxation (3 atoms, 4,356 k-points, 5 steps): 15 s on 16 vCPUs (AMD EPYC).", "PBE+D3 single point with band energies (3 atoms, 847 k-points, bands at 348 k-points): 5 s on 4 vCPUs (AMD EPYC).", "s-dftd3, D3 dispersion energies at several volumes (3 atoms): 1 s on 4 vCPUs (AMD EPYC).", "Together these used 7.1 vCPU-minutes."]}}